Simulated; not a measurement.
{"formula": "BaSr2Pt9", "space_group": "R-3m", "property": "optical response and colour of a metal", "method": {"name": "r²SCAN", "program": "dft", "known_error": "In our tests on 21 metals, its reflectance near 633 nm missed the measured one by 4 percentage points in the median, but by 19 to 28 in copper, TiN and AuAl₂, and in an earlier test by 38 in VN."}, "notes": ["The spectrum is that of independent particles, without local fields or spin–orbit coupling. The free electrons' damping isn't calculated, but taken as 0.1 eV. The transitions between bands are smeared by 0.1 eV, and their lifetimes, which would smooth peaks and dips, are left out.", "A reflectance is a flat surface's at normal incidence, and the colour is that of its mirror reflection in daylight. They and ε are means over polarisations. The film is free-standing and has that mean ε, and the sunlight is AM1.5G. The sphere is far smaller than the wavelength, and a value for a range is a mean over photon energy.", "The lowest plasmon is taken as the first energy at which ε₁ rises through zero with an ε₂ under 2, or under 5 if that zero is sharp. The strongest peak of energy loss can lie far higher. Over 8 eV ε₁ often grazes zero, so the plasmon can be many eV wide, and another zero could have counted. Its energy hasn't been tested against measurement."], "values": {"unscreened_plasma_energy_of_free_electrons_eV": 3.18, "least_unscreened_plasma_energy_over_polarisations_eV": 2.21, "polarisation_of_plasmon_and_onset": "across c", "lowest_plasmon_eV": 22.23, "interband_onset_eV": null, "reflectance_percent": {"450 nm": 55, "550 nm": 61, "633 nm": 61, "650 nm": 61}, "permittivity_at_633_nm": {"ε1": -5.8, "ε2": 25}, "interband_ε2": {"0.5 eV": 58, "0.75 eV": 44, "1 eV": 39, "1.25 eV": 36, "1.5 eV": 34, "2 eV": 25, "3 eV": 11, "5 eV": 5.8}, "plasmonic_quality_−ε1/ε2_at_633_nm": 0.23, "colour_CIELAB": {"L*": 82, "a*": -2, "b*": 5, "C*": 6}, "sunlight_absorbed_by_an_opaque_piece_percent": 39, "daylight_through_a_10_nm_film_percent": 21, "width_of_hyperbolic_range_eV": 0.0, "absorption_of_a_small_sphere_in_water_um2_per_um3": {"400 to 700 nm": 16, "700 to 1350 nm": 4.2}, "mean_interband_ε2_from_800_to_2500_nm": 41}, "structure": {"cell": {"a": 5.539, "c": 26.549}, "sites": [["Ba", "3a", 0, 0, 0], ["Sr", "6c", 0, 0, 0.1409], ["Pt", "3b", 0, 0, 0.5], ["Pt", "6c", 0, 0, 0.3314], ["Pt", "18h", 0.166, 0.834, 0.25]], "relaxed_in": "r²SCAN", "starting_structure": "a calculated one from the Alexandria database"}, "ground_state": {"method": "r²SCAN", "program": "dft", "energy_above_hull_meV_per_atom": 0, "magnetic_order": "none"}, "notes_on_the_results": {"notes": ["The free electrons' plasma energy is 3.18 eV (3.6 across c and 2.2 along c). The plasmon is given for light polarised across c, where the crystal conducts best. That polarisation's ε₁ first rises through zero at 6.05 eV, but with an ε₂ of 4.2 that is too damped to count as a plasmon. With such a loss a zero counts only if its width is under a fifth of its energy, and this one's width is 2.89 eV. The lowest zero that is sharp, or has little loss, is the plasmon at 22.23 eV.", "For light polarised across c, the ε₂ of the transitions between bands is already over 1 at 0.3 eV, the lowest energy that is looked at, so no onset is given. A clear window, in which it stays under 1 just above the plasmon, is looked for only where the plasmon lies under 5 eV.", "At 633 nm, by axis, ε is −2.4 + 21i across c and −13 + 34i along c. Depending on the polarisation, it reflects 57% across c and 69% along c, a contrast of 12 points.", "The absorption of a small sphere of it in water has no strong, clear peak between 0.5 and 5 eV, but rises to 76 μm² per μm³ by 5 eV. The sphere's plasmon needs ε₁ near −3.5 and a small ε₂.", "From 0.3 eV, the lowest energy that is looked at, to 1.68 eV, ε₁ is negative for one polarisation and positive for another. But to count as hyperbolic it has to be larger in size than ε₂ in both, and no such range is 0.05 eV wide. Within that stretch it comes nearest at 0.44 eV, where ε is −52 + 73i across c and 36 + 71i along c."]}, "run_times": {"this_property": ["r²SCAN single point with independent-particle optics (12 atoms, 256 k-points, 225 bands, k·p interpolation between the k-points): 2.8 min on 4 vCPUs (AMD EPYC)."]}}